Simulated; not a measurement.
{"formula": "PdSn", "space_group": "Pnma", "property": "core-level shift in X-ray photoemission", "of": {"line": "Pd 3d", "reference": "palladium, in space group 225"}, "method": {"name": "r²SCAN without spin–orbit coupling, with a core electron lifted to the Fermi level on one atom in a supercell of 32 atoms, and the valence electrons relaxed (ΔSCF). Our own script subtracts the reference crystal's result", "program": "VASP 6.6.1", "known_error": "In our tests on 43 lines of metals it missed the measured shifts by 0.3 eV on average, and Pd's and Pt's in intermetallics were about 0.6 too high."}, "notes": ["A positive shift is a higher binding energy than the reference's. The initial-state part is from the level's depth in the ground state, and the screening part is positive where the hole is screened less well than in the reference. Satellites, vibrations and surfaces are left out.", "The level's depth is from the crystal's own cell, and the screening part from two runs of the supercell with the same settings, with the hole and without. There the hole's atom is a species of its own, and the others may have softer PAW files.", "The reference was calculated at its measured structure."], "caution": "The crystal's structure or ground state is in some doubt; see the notes after the results.", "structure": {"cell": {"a": 6.095, "b": 3.945, "c": 6.478}, "sites": [["Pd", "4c", 0.009, 0.25, 0.1924], ["Sn", "4c", 0.1927, 0.25, 0.5916]], "relaxed_in": "r²SCAN", "starting_structure": "a measured one from the Crystallography Open Database"}, "values": {"binding_energy_from_the_fermi_level_eV": 336.77, "binding_energy_shift_eV": 1.69, "initial_state_part_eV": 0.98, "screening_part_eV": 0.71, "counted_from": "the Fermi level", "reference_counted_from": "the Fermi level"}, "ground_state": {"method": "r²SCAN", "program": "our DFT code", "energy_above_hull_meV_per_atom": 0, "magnetic_order": "none"}, "notes_on_the_results": {"notes": ["The remaining notes are on the crystal's structure and ground state.", "Learned potentials relaxed some other structures of this formula and put them higher, and DFT didn't calculate them, so one may still be lower."]}, "run_times": {"this_property": ["VASP, r²SCAN ground state with its core levels, 2 runs: 15 s (1 atom, 24×24×24 k-mesh) and 3.4 min (8 atoms, 540 k-points) on 16 vCPUs (AMD EPYC).", "VASP, r²SCAN ΔSCF core-level binding energy from a ground state and a core-hole run, 2 runs: 4.9 min (27 atoms, 4×4×4 k-mesh) and 7.1 min (32 atoms, 45 k-points) on 16 vCPUs (AMD EPYC).", "Together these used 4.2 vCPU-hours.", "Its runs, timed or not, include those on its reference."]}}